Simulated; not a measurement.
{"formula": "Rb2NiF4", "space_group": "I4/mmm", "property": "infrared spectrum", "method": {"name": "r²SCAN+U (U = 2.4 eV on Ni), from the harmonic vibrations at Γ and the Born charges, with those charges from Berry phases, and with the electronic permittivity in HSE06", "program": "dft", "known_error": "In our tests of r²SCAN on 200 measured infrared and Raman lines of 41 crystals, half of the frequencies were within 1.6% and nine in ten within 7%, soft ones worst, but no intensity was compared with a measurement; none of those tests was on a magnet."}, "notes": ["In our tests HSE06's electronic permittivity was 5% below the measured one in MnO, and 7 to 25% below PBEsol+U's in four oxides.", "By symmetry, the optical modes are 2A1g + 2Eg, seen in Raman spectra alone; 3A2u + 4Eu, seen in infrared spectra alone; and B2u, seen in neither.", "Only a few kinds of bond are examined in naming a mode's motion, so it may also stretch others.", "The magnetic order has less symmetry than the atoms, and the modes are averaged over its domains, so any splitting that it causes is left out.", "The lines are at their harmonic, transverse frequencies. Stability away from Γ wasn't calculated. Intensities are areas, averaged over directions and for a mole of the formula as it's written. A relative one has the largest as 100, and is null where symmetry forbids the line. Brackets give the direction of the field that is absorbed. Only the main shares of the kinetic energy are given.", "The remaining notes are on the crystal's structure and ground state.", "In our tests on five chlorides and bromides, the gap in r²SCAN with a U was up to 1.5 eV too narrow. We have tested no fluoride, whose gap may be several eV too narrow.", "r²SCAN+U can choose the wrong magnetic order, or give one to a crystal that really has none."], "caution": "Some of these results are doubtful; see the notes after them.", "values": {"infrared_active_lines": 7, "strongest_line_cm-1": 243, "its_intensity_km_per_mol": 349, "total_intensity_km_per_mol": 1191, "highest_polar_longitudinal_frequency_cm-1": 450, "lines": [{"frequency_cm-1": 80, "symmetry": "Eg", "relative_intensity": null, "raman_active": true, "kinetic_energy": "Rb 95%"}, {"frequency_cm-1": 121, "symmetry": "Eu (⊥ c)", "relative_intensity": 29, "raman_active": false, "kinetic_energy": "Rb 43%, Ni 33%, F 24%"}, {"frequency_cm-1": 122, "symmetry": "A1g", "relative_intensity": null, "raman_active": true, "kinetic_energy": "Rb 100%"}, {"frequency_cm-1": 134, "symmetry": "A2u (∥ c)", "relative_intensity": 21, "raman_active": false, "kinetic_energy": "Rb 44%, F 29%, Ni 27%"}, {"frequency_cm-1": 184, "symmetry": "Eg", "relative_intensity": null, "raman_active": true, "kinetic_energy": "F 95%"}, {"frequency_cm-1": 195, "symmetry": "Eu (⊥ c)", "relative_intensity": 17, "raman_active": false, "kinetic_energy": "F 96%"}, {"frequency_cm-1": 219, "symmetry": "B2u", "relative_intensity": null, "raman_active": false, "kinetic_energy": "F 100%"}, {"frequency_cm-1": 243, "symmetry": "Eu (⊥ c)", "relative_intensity": 100, "raman_active": false, "kinetic_energy": "F 69%, Ni 30%"}, {"frequency_cm-1": 285, "symmetry": "A2u (∥ c)", "relative_intensity": 8, "raman_active": false, "kinetic_energy": "F 86%"}, {"frequency_cm-1": 360, "symmetry": "A1g", "relative_intensity": null, "raman_active": true, "kinetic_energy": "F 100%", "motion": "stretches Ni–F"}, {"frequency_cm-1": 375, "symmetry": "A2u (∥ c)", "relative_intensity": 76, "raman_active": false, "kinetic_energy": "F 60%, Ni 40%", "motion": "stretches Ni–F"}, {"frequency_cm-1": 389, "symmetry": "Eu (⊥ c)", "relative_intensity": 90, "raman_active": false, "kinetic_energy": "F 86%", "motion": "stretches Ni–F"}]}, "structure": {"cell": {"a": 4.09, "c": 13.699}, "sites": [["Rb", "4e", 0, 0, 0.3535], ["Ni", "2a", 0, 0, 0], ["F", "4c", 0, 0.5, 0], ["F", "4e", 0, 0, 0.1462]], "relaxed_in": "r²SCAN+U (U = 2.4 eV on Ni)", "starting_structure": "a calculated one from the Materials Project"}, "ground_state": {"method": "r²SCAN+U", "program": "dft", "energy_above_hull_meV_per_atom": 0, "magnetic_order": "antiferromagnetic"}, "notes_on_the_results": {"notes": ["The second strongest line, at 389 cm⁻¹, is 90% as strong as the strongest, so a small error could make them change places.", "The Born charges, as means over directions and each element's atoms, are 1.24 for Rb, 2.09 for Ni and −1.14 for F. A line's dipole needn't follow from the mean Born charges, since their principal values run from −1.73 to −0.81 for F."]}, "run_times": {"this_property": ["r²SCAN+U finite-difference Γ-point phonons with their ground state (14 atoms, 36 k-points, spin-polarised): 82 s on 16 vCPUs (AMD EPYC).", "r²SCAN+U single point with Berry-phase polarisation, 8 runs (14 atoms, 4×4×4 k-mesh, spin-polarised): 15 to 34 s each on 4 vCPUs (AMD EPYC), summing to 3.5 min.", "r²SCAN+U single point with Berry-phase polarisation, 3 runs (14 atoms, 4×4×4 k-mesh, spin-polarised): 13 to 15 s each on 16 vCPUs (AMD EPYC), summing to 42 s.", "HSE06 single point (14 atoms, 16 k-points, spin-polarised): 16 s on 16 vCPUs (AMD EPYC).", "HSE06 DFPT permittivity and Born charges with their ground state (14 atoms, 16 k-points, further k-points of its own for the field's response, spin-polarised): 2.0 min on 16 vCPUs (AMD EPYC).", "Together these used 83 vCPU-minutes."]}}